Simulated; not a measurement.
{"formula": "ScB12H12", "space_group": "C2/c", "property": "relaxed structure and formation energy", "method": {"name": "r²SCAN", "program": "dft", "known_error": "On layered and molecular crystals in our tests, it missed measured formation enthalpies by 0.09 eV per atom on average, and without dispersion forces made volumes 4% too large. Its competing phases and elements may have used any of our builds. Put on one zero, their energies agreed within 0.13 meV per atom in nine of ten, but about one magnetic run in fifty ended in another state."}, "notes": ["The hull is built from a list of measured and predicted phases of these elements, in the same method. Most of those were relaxed by a learned potential and then loosely by DFT, which in a few left the potential's cell as it was.", "In our tests the cohesive energies of 22 transition metals missed by 0.4 eV per atom on average, and a compound carries its elements' errors in proportion.", "The formation energy leaves out zero-point energy, which matters with so much hydrogen.", "A label such as B1 counts that element's sites, in the structure's order.", "The formation energy is relative to hcp Sc (ferromagnetic in r²SCAN, unlike the real metal; the moments lower that metal by about 40 meV per Sc atom), α-rhombohedral B and H₂ molecules.", "Our list of phases has no other structure of this formula, so none was compared.", "r²SCAN can choose the wrong magnetic order, or give one to a crystal that really has none."], "caution": "Some of these results are doubtful; see the notes after them.", "structure": {"cell": {"a": 6.516, "b": 12.027, "c": 12.059, "beta": 92.03}, "sites": [["Sc", "4e", 0, 0.1793, 0.25], ["B", "8f", 0.042, 0.1545, 0.8908], ["B", "8f", 0.0882, 0.0358, 0.807], ["B", "8f", 0.0901, 0.2739, 0.8073], ["B", "8f", 0.1636, 0.2276, 0.6748], ["B", "8f", 0.1667, 0.0809, 0.6732], ["B", "8f", 0.2438, 0.1547, 0.7962], ["H", "8f", 0.0746, 0.1548, -0.0117], ["H", "8f", 0.0822, 0.3419, 0.1672], ["H", "8f", 0.154, 0.0481, 0.3506], ["H", "8f", 0.1629, 0.3571, 0.8467], ["H", "8f", 0.2149, 0.2224, 0.3812], ["H", "8f", 0.2146, 0.4688, 0.3801]], "relaxed_in": "r²SCAN", "before_relaxation": {"source": "a guess, made by putting other elements into another crystal's structure, and relaxing or resizing it with learned potentials", "space_group": "C2/c", "cell": {"a": 6.549, "b": 11.811, "c": 10.53, "beta": 90.91}, "sites": [["Sc", "4e", 0, 0.1749, 0.25], ["B", "8f", 0.0358, 0.1641, 0.9092], ["B", "8f", 0.0855, 0.0427, 0.8143], ["B", "8f", 0.0873, 0.2862, 0.8152], ["B", "8f", 0.1664, 0.2385, 0.6648], ["B", "8f", 0.1682, 0.0896, 0.6624], ["B", "8f", 0.2418, 0.1649, 0.8026], ["H", "8f", 0.0687, 0.1638, 0.0216], ["H", "8f", 0.0841, 0.3321, 0.156], ["H", "8f", 0.1505, 0.0436, 0.3626], ["H", "8f", 0.1544, 0.3721, 0.859], ["H", "8f", 0.2122, 0.209, 0.3981], ["H", "8f", 0.2117, 0.4598, 0.3997]]}}, "values": {"formation_energy_eV_per_atom": -0.281, "energy_above_hull_meV_per_atom": 0, "cohesive_energy_eV_per_atom": 4.53, "band_gap_eV": 1.04, "gap_is_direct": true, "least_direct_gap_eV": 1.04, "density_g_per_cm3": 1.31, "volume_Å3_per_atom": 9.44, "magnetic_order": "antiferromagnetic", "kind_of_order_is_decided_in_this_method": true, "net_moment_μB_per_formula_unit": 0.0, "dimensions_of_bonding": 2, "is_polar": false, "nearest_neighbours_Å": {"B–H": 1.18, "Sc–H": 2.14}, "neighbours": {"Sc": "8 H (6 at 2.14 to 2.27 and 2 at 2.56 Å)", "B1, B2, B3, B4, B5 and B6": "1 H at 1.18 to 1.22 Å and 5 B at 1.76 to 1.79 Å", "H1 and H6": "1 B at 1.18 to 1.19 Å", "H2, H3 and H5": "1 B at 1.20 to 1.22 Å and 1 Sc at 2.14 to 2.27 Å", "H4": "1 B at 1.20 Å and 1 Sc at 2.56 Å"}, "shortest_distances_of_other_pairs_Å": {"Sc–B": 2.6}, "lowest_mixture_of_other_formulas": [{"formula": "B14H16", "space_group": "C2/c", "share_of_atoms": 0.853, "formation_energy_eV_per_atom": -0.108, "structure_is_by_analogy": true}, {"formula": "ScB2", "space_group": "P6/mmm", "share_of_atoms": 0.114, "formation_energy_eV_per_atom": -0.903, "structure_is_from": "the Materials Project"}, {"formula": "Sc(BH4)3", "space_group": "Fm-3c", "share_of_atoms": 0.034, "formation_energy_eV_per_atom": -0.268, "structure_is_from": "Alexandria"}], "energy_above_that_mixture_meV_per_atom": -76}, "notes_on_the_results": {"notes": ["DFT reaches this structure both by itself and after a learned potential has taken the relaxation's first steps. No distortion of lower symmetry was looked for, except any that an order of spins or orbitals brings, so the crystal may be unstable against one.", "The strongest bonds, judged by their lengths, form layers, and the shortest contact between those is H–H at 2.58 Å.", "The relaxed crystal is itself among the listed phases, one built by analogy with a form of CaB₁₂H₁₂.", "The band gap is direct, at a point near k = (0.57, 0, −0.01). The conduction bands are as low at a point near k = (0.33, 1, 0.11), to within 0.01 eV. Here k is in the reciprocal axes of the conventional cell.", "Without a U, the gap in r²SCAN of a compound with moments on an open d shell can be several times too narrow."]}, "run_times": {"relaxation_and_ground_state": ["The learned potential PET-MAD, first guess at the structure, which DFT may not use (50 atoms): 24 s on 4 vCPUs (AMD EPYC).", "r²SCAN single point, 25 runs: from 5 s (50 atoms, 24 k-points, light settings) to 32 s (100 atoms, 54 k-points, spin-polarised, light settings) on 16 vCPUs (AMD EPYC), summing to 6.2 min.", "r²SCAN relaxation, 6 runs (50 atoms, spin-polarised): from 11 s (24 k-points, 2 steps) to 41 s (108 k-points, 2 steps) on 16 vCPUs (AMD EPYC), summing to 2.6 min.", "r²SCAN single point with band energies, 2 runs (50 atoms, 108 k-points, spin-polarised): 55 s (bands at 21 k-points) and 82 s (bands at 69 k-points) on 16 vCPUs (AMD EPYC).", "Together these used 3.0 vCPU-hours."]}}